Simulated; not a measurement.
{"formula": "Rh2BiSb", "space_group": "P-6m2", "property": "plasma frequency and Fermi velocity", "method": {"name": "r²SCAN", "program": "The DFT code and BoltzTraP2 26.3.1", "known_error": "In our tests on 28 metals, its plasma frequencies missed the measured ones by 13% in the median and were mostly too high, most of all in the magnets Fe and FeSn, at 1.7 and 2.6 times the measured."}, "notes": ["BoltzTraP2 interpolated the bands from 210 irreducible k-points. The sums over the Fermi surface are at 300 K, without spin–orbit coupling. The plasma frequency is Drude's, unscreened. All electrons are taken to have one mean free path λ, which isn't calculated. Correlations that make electrons heavier are left out."], "caution": "The crystal's structure or ground state is in some doubt; see the notes after the results.", "values": {"plasma_frequency_eV": 6.22, "rms_fermi_velocity_1e5_m_per_s": 7.61, "resistivity_times_mean_free_path_1e-16_ohm_m2": 10.1, "lowest_plasma_frequency_eV": 5.38, "highest_plasma_frequency_eV": 6.61, "resistivity_times_mean_free_path_along_best_axis_1e-16_ohm_m2": 8.85, "resistivity_times_mean_free_path_along_worst_axis_1e-16_ohm_m2": 13.8}, "structure": {"cell": {"a": 4.049, "c": 5.659}, "sites": [["Rh", "2g", 0, 0, 0.2577], ["Bi", "1c", "1/3", "2/3", 0], ["Sb", "1f", "2/3", "1/3", 0.5]], "relaxed_in": "r²SCAN", "starting_structure": "a calculated one, made by putting other elements into a structure from the Materials Project or the Crystallography Open Database and relaxing it with the learned potential PET-OMat"}, "ground_state": {"method": "r²SCAN", "program": "dft", "energy_above_hull_meV_per_atom": 21, "magnetic_order": "none"}, "notes_on_the_results": {"notes": ["The plasma frequency is 6.61 eV in the ab plane and 5.38 along c, with a root mean square of 6.22. On their own k-mesh, these sums have 0.51 states per eV and atom at the Fermi level.", "The resistivity times λ is 8.85 × 10⁻¹⁶ Ω m² in the ab plane and 13.8 along c, with a harmonic mean of 10.1.", "The remaining notes are on the crystal's structure and ground state.", "The crystal lies 21 meV per atom above another structure of this formula, one from our own calculations in space group P2_1/m."]}, "run_times": {"this_property": ["r²SCAN single point with band energies, 3 runs (4 atoms, 700 k-points): from 8 s (bands at 95 k-points) to 19 s (bands at 320 k-points) on 4 vCPUs, summing to 37 s.", "BoltzTraP2, band interpolation and Boltzmann transport, 2 runs (4 atoms, 4 bands): 9 s (95 irreducible k-points) and 11 s (210 irreducible k-points) on 4 vCPUs (Intel Xeon).", "Together these used 3.8 vCPU-minutes."]}}